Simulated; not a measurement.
{"series": "dissociative adsorption, as the face changes (reaction: AsH₃(g) → AsH₂* + H*; crystal: AlN; cover of the other sites: none)", "what_changes": "the face", "about": "These values are gathered from the members' own records, and the series may have further members that aren't given here. A pair of members is compared in the methods that have both. The methods disagree on it if two put it in opposite orders, each by more than any stated margin, and it's otherwise too close to tell if one is within that margin. Signs are counted likewise. A percentage is null where the mean size is within the margin. Agreement between methods doesn't show that they're right.", "quantities": [{"quantity": "the barrier from the lowest earlier minimum on the surface to the saddle, in eV", "methods_and_checks": ["Plane-wave PAW DFT on slabs in VASP 6.6.1, with no zero-point terms. A learned potential proposed the structures, r²SCAN+rVV10 converged them, and any other method is a single point on those. This sort of step missed our check against measurements. Against 3 measured activation energies of hydrides' and HCl's sticking on Si(001) and Ge(001), with zero-point terms added and the lowest of our mechanisms for each, r²SCAN+rVV10 was off by 0.33 eV on average (98% of their mean size), and too low in each. On the same structures the error was 0.26 eV (77%) in HSE06-D3(BJ), 0.21 eV (62%) in rev-vdW-DF2, 0.19 eV (57%) in RPBE. An apparent activation energy of sticking is only a rough measure of the saddle's energy from the gas. These checks, and any counts of repeated searches, are from calculations in our DFT code, another code. On our DFT code's structures for 81 cases, VASP's barriers and energies differed from that code's by a mean 0.016 eV in r²SCAN+rVV10 (1.4% of their mean size), by 0.009 eV or less in HSE06-D3(BJ) and RPBE (under 1%), and by 0.031 eV in rev-vdW-DF2 (3%). In the 38 quickest of 64 cases that were repeated whole, r²SCAN+rVV10's values differed by a median 0.013 eV (1%). But three of those searches ended with another path or site, and had values up to fourfold, or 1.5 eV, apart. RPBE has no dispersion term, so can put a state that dispersion binds, as it does a large adsorbed molecule, far too high. The methods' agreement is therefore also counted without it."], "members": [{"member": "(0001)-2×2 with metal adatoms, at an adatom and the nearest rest atom (bare Al and bare Al)", "note": "Its own record lists a doubt. In its lowest product a bond of the surface's own has opened. In its lowest product a fragment is also bonded to a further atom of the surface, and other members may have missed such a form.", "r²SCAN+rVV10": 0.51, "HSE06-D3(BJ)": 0.57, "rev-vdW-DF2": 0.46, "RPBE": 0.51}, {"member": "(10-10), at two bonded surface atoms (bare Al and bare N)", "r²SCAN+rVV10": 0.82, "HSE06-D3(BJ)": 0.85, "rev-vdW-DF2": 0.78, "RPBE": 0.76}, {"member": "(11-20), at two bonded surface atoms (bare Al and bare N)", "note": "Its own record lists a doubt. In its lowest product a fragment is also bonded to a further atom of the surface, and other members may have missed such a form.", "r²SCAN+rVV10": 0.97, "HSE06-D3(BJ)": 1.04, "rev-vdW-DF2": 0.95, "RPBE": 0.93}], "agreement": {"margin": 0.03, "all methods but RPBE": {"on_each_member's_sign": {"agree": 3, "disagree": 0}, "on_each_pair's_order": {"agree": 3, "disagree": 0}}, "all methods": {"on_each_member's_sign": {"agree": 3, "disagree": 0}, "on_each_pair's_order": {"agree": 3, "disagree": 0}}, "HSE06-D3(BJ) against r²SCAN+rVV10": {"on_each_member's_sign": {"agree": 3, "disagree": 0}, "on_each_pair's_order": {"agree": 3, "disagree": 0}, "mean_difference": 0.0533, "mean_absolute_difference_as_percent_of_the_mean_size": 7.0, "mean_absolute_difference_in_changes_between_members_as_percent_of_their_mean_size": 8.7}, "rev-vdW-DF2 against r²SCAN+rVV10": {"on_each_member's_sign": {"agree": 3, "disagree": 0}, "on_each_pair's_order": {"agree": 3, "disagree": 0}, "mean_difference": -0.0367, "mean_absolute_difference_as_percent_of_the_mean_size": 4.8, "mean_absolute_difference_in_changes_between_members_as_percent_of_their_mean_size": 6.5}, "RPBE against r²SCAN+rVV10": {"on_each_member's_sign": {"agree": 3, "disagree": 0}, "on_each_pair's_order": {"agree": 3, "disagree": 0}, "mean_difference": -0.0333, "mean_absolute_difference_as_percent_of_the_mean_size": 4.3, "mean_absolute_difference_in_changes_between_members_as_percent_of_their_mean_size": 13.0}}}, {"quantity": "the largest rise on the whole way from the reactants to the products, any desorption included, in eV", "methods_and_checks": ["Plane-wave PAW DFT on slabs in VASP 6.6.1, with no zero-point terms. A learned potential proposed the structures, r²SCAN+rVV10 converged them, and any other method is a single point on those. This sort of step missed our check against measurements. Against 3 measured activation energies of hydrides' and HCl's sticking on Si(001) and Ge(001), with zero-point terms added and the lowest of our mechanisms for each, r²SCAN+rVV10 was off by 0.33 eV on average (98% of their mean size), and too low in each. On the same structures the error was 0.26 eV (77%) in HSE06-D3(BJ), 0.21 eV (62%) in rev-vdW-DF2, 0.19 eV (57%) in RPBE. An apparent activation energy of sticking is only a rough measure of the saddle's energy from the gas. These checks, and any counts of repeated searches, are from calculations in our DFT code, another code. On our DFT code's structures for 81 cases, VASP's barriers and energies differed from that code's by a mean 0.016 eV in r²SCAN+rVV10 (1.4% of their mean size), by 0.009 eV or less in HSE06-D3(BJ) and RPBE (under 1%), and by 0.031 eV in rev-vdW-DF2 (3%). In the 38 quickest of 64 cases that were repeated whole, r²SCAN+rVV10's values differed by a median 0.013 eV (1%). But three of those searches ended with another path or site, and had values up to fourfold, or 1.5 eV, apart. RPBE has no dispersion term, so can put a state that dispersion binds, as it does a large adsorbed molecule, far too high. The methods' agreement is therefore also counted without it."], "members": [{"member": "(0001)-2×2 with metal adatoms, at an adatom and the nearest rest atom (bare Al and bare Al)", "note": "Its own record lists a doubt. In its lowest product a bond of the surface's own has opened. In its lowest product a fragment is also bonded to a further atom of the surface, and other members may have missed such a form.", "r²SCAN+rVV10": 0.51, "HSE06-D3(BJ)": 0.57, "rev-vdW-DF2": 0.46, "RPBE": 0.51}, {"member": "(10-10), at two bonded surface atoms (bare Al and bare N)", "r²SCAN+rVV10": 0.82, "HSE06-D3(BJ)": 0.85, "rev-vdW-DF2": 0.78, "RPBE": 0.76}, {"member": "(11-20), at two bonded surface atoms (bare Al and bare N)", "note": "Its own record lists a doubt. In its lowest product a fragment is also bonded to a further atom of the surface, and other members may have missed such a form.", "r²SCAN+rVV10": 0.97, "HSE06-D3(BJ)": 1.04, "rev-vdW-DF2": 0.95, "RPBE": 0.93}], "agreement": {"margin": 0.03, "all methods but RPBE": {"on_each_member's_sign": {"agree": 3, "disagree": 0}, "on_each_pair's_order": {"agree": 3, "disagree": 0}}, "all methods": {"on_each_member's_sign": {"agree": 3, "disagree": 0}, "on_each_pair's_order": {"agree": 3, "disagree": 0}}, "HSE06-D3(BJ) against r²SCAN+rVV10": {"on_each_member's_sign": {"agree": 3, "disagree": 0}, "on_each_pair's_order": {"agree": 3, "disagree": 0}, "mean_difference": 0.0533, "mean_absolute_difference_as_percent_of_the_mean_size": 7.0, "mean_absolute_difference_in_changes_between_members_as_percent_of_their_mean_size": 8.7}, "rev-vdW-DF2 against r²SCAN+rVV10": {"on_each_member's_sign": {"agree": 3, "disagree": 0}, "on_each_pair's_order": {"agree": 3, "disagree": 0}, "mean_difference": -0.0367, "mean_absolute_difference_as_percent_of_the_mean_size": 4.8, "mean_absolute_difference_in_changes_between_members_as_percent_of_their_mean_size": 6.5}, "RPBE against r²SCAN+rVV10": {"on_each_member's_sign": {"agree": 3, "disagree": 0}, "on_each_pair's_order": {"agree": 3, "disagree": 0}, "mean_difference": -0.0333, "mean_absolute_difference_as_percent_of_the_mean_size": 4.3, "mean_absolute_difference_in_changes_between_members_as_percent_of_their_mean_size": 13.0}}}, {"quantity": "the saddle's energy from the gas, in eV", "methods_and_checks": ["Plane-wave PAW DFT on slabs in VASP 6.6.1, with no zero-point terms. A learned potential proposed the structures, r²SCAN+rVV10 converged them, and any other method is a single point on those. This sort of step missed our check against measurements. Against 3 measured activation energies of hydrides' and HCl's sticking on Si(001) and Ge(001), with zero-point terms added and the lowest of our mechanisms for each, r²SCAN+rVV10 was off by 0.33 eV on average (98% of their mean size), and too low in each. On the same structures the error was 0.26 eV (77%) in HSE06-D3(BJ), 0.21 eV (62%) in rev-vdW-DF2, 0.19 eV (57%) in RPBE. An apparent activation energy of sticking is only a rough measure of the saddle's energy from the gas. These checks, and any counts of repeated searches, are from calculations in our DFT code, another code. On our DFT code's structures for 81 cases, VASP's barriers and energies differed from that code's by a mean 0.016 eV in r²SCAN+rVV10 (1.4% of their mean size), by 0.009 eV or less in HSE06-D3(BJ) and RPBE (under 1%), and by 0.031 eV in rev-vdW-DF2 (3%). In the 38 quickest of 64 cases that were repeated whole, r²SCAN+rVV10's values differed by a median 0.013 eV (1%). But three of those searches ended with another path or site, and had values up to fourfold, or 1.5 eV, apart. RPBE has no dispersion term, so can put a state that dispersion binds, as it does a large adsorbed molecule, far too high. The methods' agreement is therefore also counted without it."], "members": [{"member": "(0001)-2×2 with metal adatoms, at an adatom and the nearest rest atom (bare Al and bare Al)", "note": "Its own record lists a doubt. In its lowest product a bond of the surface's own has opened. In its lowest product a fragment is also bonded to a further atom of the surface, and other members may have missed such a form.", "r²SCAN+rVV10": -0.65, "HSE06-D3(BJ)": -0.89, "rev-vdW-DF2": -0.56, "RPBE": 0.05}, {"member": "(10-10), at two bonded surface atoms (bare Al and bare N)", "r²SCAN+rVV10": -0.16, "HSE06-D3(BJ)": -0.3, "rev-vdW-DF2": -0.09, "RPBE": 0.36}, {"member": "(11-20), at two bonded surface atoms (bare Al and bare N)", "note": "Its own record lists a doubt. In its lowest product a fragment is also bonded to a further atom of the surface, and other members may have missed such a form.", "r²SCAN+rVV10": 0.07, "HSE06-D3(BJ)": -0.04, "rev-vdW-DF2": 0.16, "RPBE": 0.64}], "agreement": {"margin": 0.03, "all methods but RPBE": {"on_each_member's_sign": {"agree": 2, "disagree": 1}, "on_each_pair's_order": {"agree": 3, "disagree": 0}}, "all methods": {"on_each_member's_sign": {"agree": 0, "disagree": 3}, "on_each_pair's_order": {"agree": 3, "disagree": 0}}, "HSE06-D3(BJ) against r²SCAN+rVV10": {"on_each_member's_sign": {"agree": 2, "disagree": 1}, "on_each_pair's_order": {"agree": 3, "disagree": 0}, "mean_difference": -0.163, "mean_absolute_difference_as_percent_of_the_mean_size": 55.7, "mean_absolute_difference_in_changes_between_members_as_percent_of_their_mean_size": 18.1}, "rev-vdW-DF2 against r²SCAN+rVV10": {"on_each_member's_sign": {"agree": 3, "disagree": 0}, "on_each_pair's_order": {"agree": 3, "disagree": 0}, "mean_difference": 0.0833, "mean_absolute_difference_as_percent_of_the_mean_size": 28.4, "mean_absolute_difference_in_changes_between_members_as_percent_of_their_mean_size": 2.8}, "RPBE against r²SCAN+rVV10": {"on_each_member's_sign": {"agree": 1, "disagree": 2}, "on_each_pair's_order": {"agree": 3, "disagree": 0}, "mean_difference": 0.597, "mean_absolute_difference_as_percent_of_the_mean_size": 203.4, "mean_absolute_difference_in_changes_between_members_as_percent_of_their_mean_size": 25.0}}}, {"quantity": "the adsorption energy, in eV", "methods_and_checks": ["Plane-wave PAW DFT on slabs in VASP 6.6.1, with no zero-point terms. A learned potential proposed the structures, r²SCAN+rVV10 converged them, and any other method is a single point on those. This sort of step missed our check against measurements. Against 3 measured activation energies of hydrides' and HCl's sticking on Si(001) and Ge(001), with zero-point terms added and the lowest of our mechanisms for each, r²SCAN+rVV10 was off by 0.33 eV on average (98% of their mean size), and too low in each. On the same structures the error was 0.26 eV (77%) in HSE06-D3(BJ), 0.21 eV (62%) in rev-vdW-DF2, 0.19 eV (57%) in RPBE. An apparent activation energy of sticking is only a rough measure of the saddle's energy from the gas. These checks, and any counts of repeated searches, are from calculations in our DFT code, another code. On our DFT code's structures for 81 cases, VASP's barriers and energies differed from that code's by a mean 0.016 eV in r²SCAN+rVV10 (1.4% of their mean size), by 0.009 eV or less in HSE06-D3(BJ) and RPBE (under 1%), and by 0.031 eV in rev-vdW-DF2 (3%). In the 38 quickest of 64 cases that were repeated whole, r²SCAN+rVV10's values differed by a median 0.013 eV (1%). But three of those searches ended with another path or site, and had values up to fourfold, or 1.5 eV, apart. RPBE has no dispersion term, so can put a state that dispersion binds, as it does a large adsorbed molecule, far too high. The methods' agreement is therefore also counted without it."], "members": [{"member": "(0001)-2×2 with metal adatoms, at an adatom and the nearest rest atom (bare Al and bare Al)", "note": "Its own record lists a doubt. In its lowest product a bond of the surface's own has opened. In its lowest product a fragment is also bonded to a further atom of the surface, and other members may have missed such a form.", "r²SCAN+rVV10": -1.16, "HSE06-D3(BJ)": -1.46, "rev-vdW-DF2": -1.02, "RPBE": -0.46}, {"member": "(10-10), at two bonded surface atoms (bare Al and bare N)", "r²SCAN+rVV10": -0.98, "HSE06-D3(BJ)": -1.15, "rev-vdW-DF2": -0.87, "RPBE": -0.4}, {"member": "(11-20), at two bonded surface atoms (bare Al and bare N)", "note": "Its own record lists a doubt. In its lowest product a fragment is also bonded to a further atom of the surface, and other members may have missed such a form.", "r²SCAN+rVV10": -0.9, "HSE06-D3(BJ)": -1.07, "rev-vdW-DF2": -0.79, "RPBE": -0.29}], "agreement": {"margin": 0.03, "all methods but RPBE": {"on_each_member's_sign": {"agree": 3, "disagree": 0}, "on_each_pair's_order": {"agree": 3, "disagree": 0}}, "all methods": {"on_each_member's_sign": {"agree": 3, "disagree": 0}, "on_each_pair's_order": {"agree": 3, "disagree": 0}}, "HSE06-D3(BJ) against r²SCAN+rVV10": {"on_each_member's_sign": {"agree": 3, "disagree": 0}, "on_each_pair's_order": {"agree": 3, "disagree": 0}, "mean_difference": -0.213, "mean_absolute_difference_as_percent_of_the_mean_size": 21.1, "mean_absolute_difference_in_changes_between_members_as_percent_of_their_mean_size": 50.0}, "rev-vdW-DF2 against r²SCAN+rVV10": {"on_each_member's_sign": {"agree": 3, "disagree": 0}, "on_each_pair's_order": {"agree": 3, "disagree": 0}, "mean_difference": 0.12, "mean_absolute_difference_as_percent_of_the_mean_size": 11.8, "mean_absolute_difference_in_changes_between_members_as_percent_of_their_mean_size": 11.5}, "RPBE against r²SCAN+rVV10": {"on_each_member's_sign": {"agree": 3, "disagree": 0}, "on_each_pair's_order": {"agree": 3, "disagree": 0}, "mean_difference": 0.63, "mean_absolute_difference_as_percent_of_the_mean_size": 62.2, "mean_absolute_difference_in_changes_between_members_as_percent_of_their_mean_size": 46.2}}}, {"quantity": "the reaction energy, in eV", "methods_and_checks": ["Plane-wave PAW DFT on slabs in VASP 6.6.1, with no zero-point terms. A learned potential proposed the structures, r²SCAN+rVV10 converged them, and any other method is a single point on those. This sort of step missed our check against measurements. Against 3 measured activation energies of hydrides' and HCl's sticking on Si(001) and Ge(001), with zero-point terms added and the lowest of our mechanisms for each, r²SCAN+rVV10 was off by 0.33 eV on average (98% of their mean size), and too low in each. On the same structures the error was 0.26 eV (77%) in HSE06-D3(BJ), 0.21 eV (62%) in rev-vdW-DF2, 0.19 eV (57%) in RPBE. An apparent activation energy of sticking is only a rough measure of the saddle's energy from the gas. These checks, and any counts of repeated searches, are from calculations in our DFT code, another code. On our DFT code's structures for 81 cases, VASP's barriers and energies differed from that code's by a mean 0.016 eV in r²SCAN+rVV10 (1.4% of their mean size), by 0.009 eV or less in HSE06-D3(BJ) and RPBE (under 1%), and by 0.031 eV in rev-vdW-DF2 (3%). In the 38 quickest of 64 cases that were repeated whole, r²SCAN+rVV10's values differed by a median 0.013 eV (1%). But three of those searches ended with another path or site, and had values up to fourfold, or 1.5 eV, apart. RPBE has no dispersion term, so can put a state that dispersion binds, as it does a large adsorbed molecule, far too high. The methods' agreement is therefore also counted without it."], "members": [{"member": "(0001)-2×2 with metal adatoms, at an adatom and the nearest rest atom (bare Al and bare Al)", "note": "Its own record lists a doubt. In its lowest product a bond of the surface's own has opened. In its lowest product a fragment is also bonded to a further atom of the surface, and other members may have missed such a form.", "r²SCAN+rVV10": -2.32, "HSE06-D3(BJ)": -2.58, "rev-vdW-DF2": -2.13, "RPBE": -1.48}, {"member": "(10-10), at two bonded surface atoms (bare Al and bare N)", "r²SCAN+rVV10": -2.38, "HSE06-D3(BJ)": -2.59, "rev-vdW-DF2": -2.19, "RPBE": -1.75}, {"member": "(11-20), at two bonded surface atoms (bare Al and bare N)", "note": "Its own record lists a doubt. In its lowest product a fragment is also bonded to a further atom of the surface, and other members may have missed such a form.", "r²SCAN+rVV10": -1.77, "HSE06-D3(BJ)": -2.03, "rev-vdW-DF2": -1.63, "RPBE": -1.01}], "agreement": {"margin": 0.03, "all methods but RPBE": {"on_each_member's_sign": {"agree": 3, "disagree": 0}, "on_each_pair's_order": {"agree": 2, "disagree": 0, "too_close_to_tell": 1}}, "all methods": {"on_each_member's_sign": {"agree": 3, "disagree": 0}, "on_each_pair's_order": {"agree": 2, "disagree": 0, "too_close_to_tell": 1}}, "HSE06-D3(BJ) against r²SCAN+rVV10": {"on_each_member's_sign": {"agree": 3, "disagree": 0}, "on_each_pair's_order": {"agree": 2, "disagree": 0, "too_close_to_tell": 1}, "mean_difference": -0.243, "mean_absolute_difference_as_percent_of_the_mean_size": 11.3, "mean_absolute_difference_in_changes_between_members_as_percent_of_their_mean_size": 8.2}, "rev-vdW-DF2 against r²SCAN+rVV10": {"on_each_member's_sign": {"agree": 3, "disagree": 0}, "on_each_pair's_order": {"agree": 3, "disagree": 0}, "mean_difference": 0.173, "mean_absolute_difference_as_percent_of_the_mean_size": 8.0, "mean_absolute_difference_in_changes_between_members_as_percent_of_their_mean_size": 8.2}, "RPBE against r²SCAN+rVV10": {"on_each_member's_sign": {"agree": 3, "disagree": 0}, "on_each_pair's_order": {"agree": 3, "disagree": 0}, "mean_difference": 0.743, "mean_absolute_difference_as_percent_of_the_mean_size": 34.5, "mean_absolute_difference_in_changes_between_members_as_percent_of_their_mean_size": 34.4}}}]}